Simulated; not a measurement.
{"formula": "K2Hg3Ge2S8", "space_group": "C2", "property": "surface energy and band edges", "of": {"face": "(0 0 1)", "terminations": ["half a plane of S, with Hg at 0.67 Å beneath it as cut", "half a plane of S, with K at 1.61 Å beneath it as cut"]}, "method": {"name": "r²SCAN+rVV10 on a slab", "program": "dft"}, "notes": ["The cut leaves half of one plane on each side, and a face that ends in a whole plane can have very different values.", "The cut breaks 5.0 K–S (3.23 to 3.35 Å), 1.3 Ge–S (2.24 Å) and 1.3 Hg–S (2.36 Å) bonds per nm², besides 2.5 Hg–S (3.13 Å) contacts, for the two new faces together.", "The slab's two sides differ, so its energy and stress are their means, and any pair of numbers is in the order of the terminations.", "The slab is bare and stoichiometric. A learned potential (PET-OMat) chose its cut and starting positions, from which r²SCAN+rVV10 relaxed it, with its middle held.", "The values leave out spin–orbit coupling.", "The remaining notes are on the crystal's structure and ground state.", "The gap in r²SCAN+rVV10 is typically 20 to 30% too narrow, by our tests."], "caution": "Some of these results are doubtful; see the notes after them.", "values": {"mean_surface_energy_J_per_m2": null, "ionisation_energy_eV": null, "electron_affinity_eV": null}, "structure": {"cell": {"a": 9.722, "b": 8.187, "c": 9.668, "beta": 93.86}, "sites": [["K", "4c", 0.2244, 0, 0.737], ["Hg", "2a", 0, 0.324, 0], ["Hg", "2a", 0, 0.8099, 0], ["Hg", "2b", 0, 0.6384, 0.5], ["Ge", "4c", 0.235, 0.4973, 0.7664], ["S", "4c", 0.0411, 0.3506, 0.7548], ["S", "4c", 0.0761, 0.8428, 0.2424], ["S", "4c", 0.2374, 0.6429, 0.5698], ["S", "4c", 0.2503, 0.1453, 0.0466]], "relaxed_in": "r²SCAN+rVV10", "starting_structure": "a measured one from the Crystallography Open Database", "slab": {"atoms": 90, "thickness_A": 28.9, "surface_cell": {"a": 8.19, "b": 9.72, "gamma": 90.0}}}, "ground_state": {"method": "r²SCAN+rVV10", "program": "dft", "energy_above_hull_meV_per_atom": 0, "magnetic_order": "none"}, "notes_on_the_results": {"notes": ["More than 3.5 Å below the face, neighbouring atoms move 0.5 Å against each other as the slab relaxes, so it may no longer be a piece of this crystal. So its figures are unreliable, and none is given as a value."], "on_the_method": {"known_error": "None applies, since it gives no value."}}, "run_times": {"this_property": ["The learned potential PET-OMat, first guess at the structure, which DFT may not use (15 atoms): 13 s on 4 vCPUs (AMD EPYC).", "The learned potential PET-OMat, screening and relaxations of candidate slabs, 3 runs (at most 128 atoms): from 93 s (1 face) to 6.5 min (14 faces) on 16 vCPUs (Intel Xeon), summing to 10 min.", "r²SCAN+rVV10 relaxation in a fixed cell, 6 runs (4 k-points, cell with vacuum): from 43 s (45 atoms, 11 steps) to 2.4 min (90 atoms, 10 steps) on 16 vCPUs, summing to 8.8 min.", "r²SCAN+rVV10 single point, 19 runs: from 13 s (45 atoms, 2 k-points, cell with vacuum) to 5.9 min (90 atoms, 42 k-points, cell with vacuum) on 16 vCPUs (AMD EPYC), summing to 26 min.", "r²SCAN+rVV10 single point, 2 runs (15 atoms): 23 s (42 k-points) and 24 s (40 k-points) on 4 vCPUs (AMD EPYC).", "r²SCAN+rVV10 single point with band energies, 3 runs (cell with vacuum): from 2.0 min (75 atoms, 6 k-points, bands at 14 k-points) to 2.9 min (90 atoms, 4 k-points, bands at 14 k-points) on 16 vCPUs (AMD EPYC), summing to 7.0 min.", "r²SCAN+rVV10 single point with band energies (15 atoms, 30 k-points, bands at 1 k-point): 15 s on 4 vCPUs (AMD EPYC).", "HSE06 single point with band energies (15 atoms, 30 k-points, bands at 1 k-point): 24 s on 16 vCPUs (AMD EPYC).", "HSE06 single point, 2 runs (2 k-points, cell with vacuum): 58 s (45 atoms) and 2.0 min (60 atoms) on 16 vCPUs (AMD EPYC).", "Together these used 15 vCPU-hours.", "These runs were for 4 cuts of its faces together."]}}